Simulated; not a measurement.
{"formula": "Ti2PdIn", "space_group": "P4/mmm", "property": "relaxed structure and formation energy", "method": {"name": "r²SCAN", "program": "dft", "known_error": "On alloys and other crystals with few anions or none in our tests, it missed measured formation enthalpies by 0.05 eV per atom and volumes by 1.5% on average. Its competing phases and elements may have used any of our builds. Put on one zero, their energies agreed within 0.13 meV per atom in nine of ten, but about one magnetic run in fifty ended in another state."}, "notes": ["A learned potential took the relaxation's first steps, and DFT finished it. No distortion of lower symmetry was looked for, except any that an order of spins or orbitals brings, so the crystal may be unstable against one.", "The hull is built from a list of measured and predicted phases of these elements, in the same method. Most of those were relaxed by a learned potential and then loosely by DFT, which in a few left the potential's cell as it was.", "In our tests the cohesive energies of 22 transition metals missed by 0.4 eV per atom on average, and a compound carries its elements' errors in proportion.", "The states at the Fermi level are averaged over about 0.1 eV.", "The formation energy is relative to ω-Ti (lower in r²SCAN than its usual form), fcc Pd (ferromagnetic in r²SCAN, unlike the real metal; the moments lower that metal by about 10 meV per Pd atom) and tetragonal In.", "Our list of phases has no other structure of this formula, so none was compared.", "r²SCAN can give a metal moments that are too large, or that the real one lacks, and can choose the wrong order."], "structure": {"cell": {"a": 2.911, "c": 8.191}, "sites": [["Ti", "2g", 0, 0, 0.2263], ["Pd", "1c", 0.5, 0.5, 0], ["In", "1d", 0.5, 0.5, 0.5]], "relaxed_in": "r²SCAN", "before_relaxation": {"source": "a calculated one from the Alexandria database", "space_group": "P4/mmm", "cell": {"a": 2.92, "c": 8.145}, "sites": [["Ti", "2g", 0, 0, 0.2278], ["Pd", "1c", 0.5, 0.5, 0], ["In", "1d", 0.5, 0.5, 0.5]]}}, "values": {"formation_energy_eV_per_atom": -0.403, "energy_above_hull_meV_per_atom": 25, "cohesive_energy_eV_per_atom": 4.37, "band_gap_eV": 0.0, "states_at_fermi_level_per_eV_per_atom": 0.49, "unenhanced_sommerfeld_coefficient_mJ_per_K2_per_mol_of_atoms": 1.15, "density_g_per_cm3": 7.58, "volume_Å3_per_atom": 17.35, "magnetic_order": "antiferromagnetic", "kind_of_order_is_decided_in_this_method": true, "net_moment_μB_per_formula_unit": 0.0, "dimensions_of_bonding": 3, "is_polar": false, "nearest_neighbours_Å": {"Ti–Pd": 2.77, "In–In": 2.91}, "neighbours": {"Ti": "4 Pd at 2.77 Å, 4 Ti at 2.91 Å and 4 In at 3.04 Å [cuboctahedron]", "Pd": "8 Ti at 2.77 Å and 4 Pd at 2.91 Å [cuboctahedron]", "In": "4 In at 2.91 Å and 8 Ti at 3.04 Å [cuboctahedron]"}, "lowest_mixture_of_other_formulas": [{"formula": "Ti3Pd2In3", "space_group": "P-62m", "share_of_atoms": 0.5, "formation_energy_eV_per_atom": -0.451, "structure_is_from": "OQMD"}, {"formula": "Ti2Pd", "space_group": "I4/mmm", "share_of_atoms": 0.375, "formation_energy_eV_per_atom": -0.453, "structure_is_from": "the Materials Project"}, {"formula": "TiIn", "space_group": "P4/mmm", "share_of_atoms": 0.125, "formation_energy_eV_per_atom": -0.263, "structure_is_from": "the Materials Project"}], "energy_above_that_mixture_meV_per_atom": 25}, "run_times": {"relaxation_and_ground_state": ["The learned potential PET-MAD, first guess at the structure, which DFT may not use (4 atoms): 13 s on 4 vCPUs (AMD EPYC).", "r²SCAN single point, 16 runs: from 5 s (4 atoms, 600 k-points, light settings) to 40 s (8 atoms, 392 k-points, spin-polarised, light settings) on 4 vCPUs (Intel Xeon), summing to 4.8 min.", "r²SCAN relaxation, 2 runs (4 atoms, 588 k-points, spin-polarised): 40 s (6 steps) and 43 s (4 steps) on 4 vCPUs (Intel Xeon).", "r²SCAN relaxation, 2 runs (4 atoms, 3,072 k-points, spin-polarised, 4 steps): 19 to 20 s each on 16 vCPUs (Intel Xeon).", "r²SCAN single point with band energies (4 atoms, 3,072 k-points, bands at 288 k-points, spin-polarised): 21 s on 16 vCPUs (Intel Xeon).", "Together these used 41 vCPU-minutes."]}}